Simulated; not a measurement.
{"formula": "C14H8N4S6", "space_group": "P-1", "property": "spin–orbit splittings at the band edges", "method": {"name": "r²SCAN with spin–orbit coupling", "program": "dft", "known_error": "In our tests on 11 semiconductors with no atom heavier than tellurium, r²SCAN's split-off energies were typically 5% under the measured ones (in Carrier and Wei, arXiv:cond-mat/0403409), while its gaps are usually too narrow, and its spin splittings have had only one test against measurement (Sakano et al., arXiv:1205.3005)."}, "notes": ["The bands, and so the gap, were made self-consistent with spin–orbit coupling, with no atom moved.", "The crystal has an inversion, which with time reversal keeps every level twofold, so no band's spins are split.", "Coordinates of k are in the reciprocal axes of the conventional cell."], "caution": "The crystal's structure or ground state is in some doubt; see the notes after the results.", "structure": {"cell": {"a": 7.166, "b": 8.2, "c": 15.253, "alpha": 82.57, "beta": 77.01, "gamma": 73.09}, "sites": [["C", "2i", 0.0134, 0.2493, 0.0071], ["C", "2i", 0.0167, 0.9378, 0.2124], ["C", "2i", 0.0453, 0.8544, 0.1334], ["C", "2i", 0.0955, 0.2708, 0.0749], ["C", "2i", 0.1577, 0.3708, 0.2179], ["C", "2i", 0.1383, 0.4286, 0.6597], ["C", "2i", 0.1775, 0.6402, 0.5307], ["C", "2i", 0.2224, 0.7446, 0.0976], ["C", "2i", 0.2472, 0.561, 0.6124], ["C", "2i", 0.3179, 0.0568, 0.3905], ["C", "2i", 0.3293, 0.2533, 0.1856], ["C", "2i", 0.3698, 0.1586, 0.4473], ["C", "2i", 0.3888, 0.701, 0.1388], ["C", "2i", 0.4854, 0.0048, 0.309], ["H", "2i", 0.1555, 0.331, 0.6141], ["H", "2i", 0.1794, 0.1285, 0.3693], ["H", "2i", 0.2017, 0.3669, 0.7184], ["H", "2i", 0.2296, 0.6617, 0.6566], ["H", "2i", 0.2904, 0.9419, 0.43], ["H", "2i", 0.4066, 0.4981, 0.5946], ["H", "2i", 0.3748, 0.0602, 0.6691], ["H", "2i", 0.4498, 0.9192, 0.2702], ["N", "2i", 0.0099, 0.9914, 0.723], ["N", "2i", 0.1167, 0.7036, 0.467], ["N", "2i", 0.4203, 0.2372, 0.4905], ["N", "2i", 0.4767, 0.3363, 0.8254], ["S", "2i", 0.0358, 0.5889, 0.8411], ["S", "2i", 0.1296, 0.491, 0.3084], ["S", "2i", 0.1518, 0.1121, 0.9214], ["S", "2i", 0.2365, 0.6503, 0], ["S", "2i", 0.3406, 0.1652, 0.0845], ["S", "2i", 0.4604, 0.8142, 0.7658]], "relaxed_in": "r²SCAN+rVV10", "starting_structure": "a measured one from the Crystallography Open Database"}, "values": {"r²SCAN_gap_without_the_coupling_eV": 0.6, "r²SCAN_gap_with_the_coupling_eV": 0.6, "valence_top_at": "Γ", "conduction_bottom_at": "near k = (0.02, 0.42, 0.12)", "valence_spin_splitting_meV": 0, "valence_spin_splitting_coefficient_α_eV_Å": 0, "conduction_spin_splitting_meV": 0, "conduction_spin_splitting_coefficient_α_eV_Å": 0}, "ground_state": {"method": "r²SCAN+rVV10", "program": "dft", "energy_above_hull_meV_per_atom": 364, "magnetic_order": "none"}, "notes_on_the_results": {"notes": ["Without the coupling, neither edge is a threefold level that lies clear of the other bands, so no split-off energy is given.", "The remaining notes are on the crystal's structure and ground state.", "Its volume ends 6% smaller than in the measured structure from which it began. The calculation leaves out thermal and zero-point expansion.", "In our tests on crystals of molecules, so narrow a gap in r²SCAN+rVV10 was typically 25 to 40% narrower than HSE06's, which may itself be too narrow."]}, "run_times": {"this_property": ["r²SCAN single point, 2 runs (64 atoms): 4 s (12 k-points) and 32 s (60 k-points) on 16 vCPUs (AMD EPYC).", "r²SCAN single point with band energies, 2 runs (64 atoms, 30 k-points): 20 s (bands at 46 k-points) and 33 s (bands at 107 k-points) on 16 vCPUs (AMD EPYC).", "r²SCAN+SOC single point with band energies (64 atoms, 24 k-points, with a search for the band edges over many further k-points): 39 s on 16 vCPUs (AMD EPYC).", "Together these used 34 vCPU-minutes."]}}